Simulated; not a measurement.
{"formula": "SrMnFeP2", "space_group": "I-4m2", "property": "magnetic ordering temperature, exchange couplings and magnons", "method": {"name": "r²SCAN linear response, with a classical Monte Carlo", "program": "The DFT code and UppASD 6.0.2"}, "notes": ["The spins are turned slightly, with all the electrons free to relax, and the energy is mapped on E = −Σ J e·e over pairs of unit vectors, so a positive J favours parallel spins.", "The model leaves out anisotropy, which can hold a collinear order against a small gain.", "The Curie–Weiss temperature is much rougher than an ordering temperature, and can have the wrong sign where couplings compete.", "A coupling's neighbours are the number of such pairs that an atom of its first site has, on average.", "The remaining notes are on the crystal's structure and ground state.", "r²SCAN puts the magnetic metals Cr, Fe and Co too low in energy beside many of their compounds, so one that has been made can seem unstable, most of all where that element is among its competing phases.", "r²SCAN can give a metal moments that are too large, or that the real one lacks, and can choose the wrong order."], "caution": "Some of these results are doubtful; see the notes after them.", "values": {"curie_temperature_K": null, "mean_field_temperature_K": null, "curie_weiss_temperature_K": -2320, "model_keeps_the_order": false, "magnon_bandwidth_meV": null, "mean_spins_with_what_they_induce_μB": {"Mn": 3.67, "Fe": 2.68}, "chief_couplings": [{"pair": "Mn–Fe", "distance_Å": 2.77, "neighbours": 4, "spins": "opposed", "J_meV": -115.7}, {"pair": "Mn–Fe", "distance_Å": 6.06, "neighbours": 2, "spins": "opposed", "J_meV": -10.7}, {"pair": "Mn–Mn", "distance_Å": 3.91, "neighbours": 4, "spins": "parallel", "J_meV": -69.9}, {"pair": "Mn–Mn", "distance_Å": 5.54, "neighbours": 4, "spins": "parallel", "J_meV": 13.1}, {"pair": "Fe–Fe", "distance_Å": 3.91, "neighbours": 4, "spins": "parallel", "J_meV": -50.8}, {"pair": "Fe–Fe", "distance_Å": 6.66, "neighbours": 8, "spins": "parallel", "J_meV": 5.9}]}, "structure": {"cell": {"a": 3.915, "c": 12.118}, "sites": [["Sr", "2a", 0, 0, 0], ["Mn", "2c", 0, 0.5, 0.25], ["Fe", "2d", 0, 0.5, 0.75], ["P", "4e", 0, 0, 0.3562]], "relaxed_in": "r²SCAN", "starting_structure": "a calculated one from the Open Quantum Materials Database"}, "ground_state": {"method": "r²SCAN", "program": "dft", "energy_above_hull_meV_per_atom": 53, "magnetic_order": "ferrimagnetic"}, "notes_on_the_results": {"notes": ["In this calculation it is a metal.", "All of one atom's couplings add up to: Mn +254, Fe +299 meV. In such a sum each counts as positive where it favours this order. The model fades them out between 12 and 24 Å, and each sum is of the faded ones, though the chief couplings are given whole. In the model, parallel spins lie 445 meV per spin above this order, with the structure held.", "Cooled in UppASD, the model ends in a spiral or canted state, 11 meV per spin below this order. That gain is 7.3% of the cooled state's energy. In that state the Mn–Fe pairs at 2.77 Å that are opposed in this order have a mean cosine of −0.05, and the Mn–Mn pairs at 3.91 Å that are parallel in this order have a mean cosine of −0.91.", "In a classical Monte Carlo (UppASD) the cooled state orders at 508 K, against 1330 K in mean field. Since that state isn't the collinear order that was calculated, neither of its temperatures is given as a value. Couplings from small turns may not hold so far from the calculated order, so they suggest only that turning some spins would lower it. In a ferrimagnet the Curie–Weiss temperature describes only the susceptibility far above the transition, and says little about the transition itself.", "The response is on a k-mesh of 1,125 points, with a smearing of 0.1 eV.", "A metal's distant couplings converge slowly. In our test on 142 metals of up to 16 atoms, by the force theorem, a k-mesh 1.5 times as fine, with the couplings faded out by 36 Å, changed the mean-field temperature by a median 1%. It changed those stiffnesses and magnon speeds that we would give as values by a median 3%, and one in ten by over 14%, and it reversed the order's stability against small turns in 9 of the metals."]}, "run_times": {"this_property": ["r²SCAN single point (5 atoms, 147 k-points, spin-polarised, light settings): 9 s on 4 vCPUs (AMD EPYC).", "r²SCAN single point with exchange couplings (5 atoms, 1,125 k-points, spin-polarised): 6.1 min on 4 vCPUs (Intel Xeon).", "UppASD, classical Heisenberg Monte Carlo temperature scan with the model's ground state (2 spins and 1,238 couplings per cell, supercells of some thousands of spins): 5.9 min on 4 vCPUs (AMD EPYC).", "Together these used 49 vCPU-minutes."]}}